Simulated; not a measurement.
{"formula": "Li4PaS4", "space_group": "C2/m", "property": "relaxed structure and formation energy", "method": {"name": "r²SCAN", "program": "dft", "known_error": "On compounds of Pa to Cm in our tests, with or without rVV10, it missed over 50 measured formation enthalpies by 0.07 to 0.08 eV per atom and 147 volumes by 2.2% on average. Its competing phases and elements may have used any of our builds. Put on one zero, their energies agreed within 0.13 meV per atom in nine of ten, but about one magnetic run in fifty ended in another state."}, "notes": ["A learned potential took the relaxation's first steps, and DFT finished it. No distortion of lower symmetry was looked for, except any that an order of spins or orbitals brings, so the crystal may be unstable against one.", "The values with spin–orbit coupling rest on a further run, with no atom moved and the spins started along c. All the others leave it out. With Pa to Cm we haven't tested the coupling's effect on the formation energy against measurement, and it can differ much between functionals and between programs.", "The hull is built from a list of measured and predicted phases of these elements, in the same method. Most of those were relaxed by a learned potential and then loosely by DFT, which in a few left the potential's cell as it was.", "In our tests the cohesive energies of Th to Cm missed by up to 1 eV per atom.", "A label such as Li1 counts that element's sites, in the structure's order.", "The formation energy is relative to bcc Li, tetragonal Pa and orthorhombic S₈.", "Our list of phases has no other structure of this formula, so none was compared.", "Few compounds of Pa have been made, so a missing competing phase is likelier than usual.", "A partly filled 5f shell has several states in r²SCAN, and a calculation can end in one that is up to 0.1 eV per atom above the lowest, with another gap and another ranking of the magnetic orders. An order of the 5f electrons can distort a crystal far more here than it really does: in our tests it strained a cubic one by 3.5%.", "The moments on protactinium are the spins alone, without the orbital moment, which opposes the spin and is usually as large or larger. The real moments on protactinium, and their order, may be quite different, or they may vanish.", "Protactinium has no stable isotope, so this crystal is radioactive.", "Its gap is called direct or indirect in the zone of the magnetic cell, which is twice as large as the crystal's primitive cell and folds its bands. r²SCAN puts the filled 5f levels of protactinium too high and the empty ones too low, so the real gap may be much wider than r²SCAN's.", "With spin–orbit coupling a gap in r²SCAN is usually too narrow, so it needn't be nearer the real one than the gap without.", "r²SCAN can choose the wrong magnetic order, or give one to a crystal that really has none."], "caution": "Some of these results are doubtful; see the notes after them.", "values": {"formation_energy_eV_per_atom": -1.647, "energy_above_hull_meV_per_atom": 2, "cohesive_energy_eV_per_atom": 4.37, "band_gap_eV": 0.83, "gap_is_direct": true, "least_direct_gap_eV": 0.83, "density_g_per_cm3": 3.16, "volume_Å3_per_atom": 22.6, "magnetic_order": "antiferromagnetic", "kind_of_order_is_decided_in_this_method": true, "net_moment_μB_per_formula_unit": 0.0, "formation_energy_with_spin_orbit_eV_per_atom": -1.646, "band_gap_with_spin_orbit_eV": 0.7, "dimensions_of_bonding": 3, "is_polar": false, "nearest_neighbours_Å": {"Li–S": 2.41, "Pa–S": 2.71}, "neighbours": {"Li1": "4 S (1 at 2.43, 2 at 2.51 and 1 at 2.60 Å) [LiS₄, with angles of 98, 102, 108 and 122°]", "Li2": "4 S (1 at 2.41, 1 at 2.49 and 2 at 2.55 Å) [LiS₄, with angles of 100, 105, 106 and 138°]", "Pa": "6 S (2 at 2.71 and 4 at 2.75 Å) [PaS₆ octahedron, angles 85 to 95°]", "S1": "5 Li (1 at 2.41, 2 at 2.51 and 2 at 2.55 Å) and 1 Pa at 2.71 Å", "S2": "3 Li (1 at 2.43, 1 at 2.49 and 1 at 2.60 Å) and 2 Pa at 2.75 Å"}, "shortest_distances_of_other_pairs_Å": {"Li–Li": 2.99, "Li–Pa": 3.54}, "lowest_mixture_of_other_formulas": [{"formula": "Li2S", "space_group": "Fm-3m", "share_of_atoms": 0.485, "formation_energy_eV_per_atom": -1.511, "structure_is_from": "the Materials Project"}, {"formula": "Li3PaS4", "space_group": "P2/c", "share_of_atoms": 0.323, "formation_energy_eV_per_atom": -1.694, "structure_is_from": "Alexandria"}, {"formula": "Pa7S12", "space_group": "P-6", "share_of_atoms": 0.192, "formation_energy_eV_per_atom": -1.924, "structure_is_by_analogy": true}], "energy_above_that_mixture_meV_per_atom": 2}, "structure": {"cell": {"a": 18.575, "b": 4.065, "c": 6.56, "beta": 124.8}, "sites": [["Li", "4i", 0.0941, 0.5, 0.5471], ["Li", "4i", 0.3099, 0, 0.6957], ["Pa", "2a", 0, 0, 0], ["S", "4i", 0.1518, 0, 0.46], ["S", "4i", 0.437, 0, 0.1393]], "relaxed_in": "r²SCAN", "before_relaxation": {"source": "a calculated one from the Alexandria database", "space_group": "C2/m", "cell": {"a": 12.672, "b": 3.865, "c": 9.382, "beta": 124.95}, "sites": [["Li", "4i", 0.2052, 0, 0.8186], ["Li", "4i", 0.3509, 0, 0.6221], ["Pa", "2a", 0, 0, 0], ["S", "4i", 0.2317, 0, 0.3056], ["S", "4i", 0.4182, 0, 0.1239]]}}, "notes_on_the_results": {"notes": ["The crystal's relaxation moved far from the starting structure.", "Through its 4 S, Li1 shares edges with 2 Li and 2 Pa, and corners with 8 Li (Li–S–Li 108 to 171°) and 2 Pa. Through its 4 S, Li2 shares edges with 3 Li and 2 Pa, and corners with 8 Li (Li–S–Li 106 to 171°) and 1 Pa. Through its 6 S, Pa shares edges with 8 Li and 2 Pa, and corners with 6 Li."]}, "run_times": {"relaxation_and_ground_state": ["The learned potential PET-MAD, first guess at the structure, which DFT may not use (9 atoms): 11 s on 4 vCPUs (Intel Xeon).", "r²SCAN single point, 2 runs (9 atoms): 6 s (60 k-points, spin-polarised) and 10 s (180 k-points, light settings) on 4 vCPUs.", "r²SCAN single point, 18 runs (spin-polarised): from 3 s (9 atoms, 192 k-points, light settings) to 22 s (18 atoms, 96 k-points, light settings) on 16 vCPUs, summing to 3.3 min.", "r²SCAN relaxation, 5 runs (spin-polarised): from 7 s (18 atoms, 48 k-points, 2 steps) to 96 s (18 atoms, 60 k-points, 10 steps) on 16 vCPUs, summing to 2.6 min.", "r²SCAN single point, 3 runs (spin-polarised, light settings): from 11 s (9 atoms, 192 k-points) to 25 s (18 atoms, 96 k-points) on 16 vCPUs, summing to 57 s.", "r²SCAN single point with band energies, 3 runs (18 atoms, spin-polarised): from 21 s (120 k-points, bands at 204 k-points) to 34 s (36 k-points, bands at 13 k-points) on 16 vCPUs, summing to 83 s.", "r²SCAN+SOC single point with band energies, 2 runs (18 atoms, 36 k-points): 18 s (with a search for the band edges over many further k-points) and 38 s (bands at 13 k-points) on 16 vCPUs (AMD EPYC).", "Together these used 2.5 vCPU-hours."]}}